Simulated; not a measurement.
{"formula": "YAu2Si2", "space_group": "I4/mmm", "property": "surface energy and work function", "of": {"face": "(1 0 1)", "termination": "half a plane of Y, with Au at 0.98 Å beneath it as cut"}, "method": {"name": "r²SCAN on a slab", "program": "dft", "known_error": "In our r²SCAN tests, work functions were 0.2 eV too low on average and up to 0.7 (37 faces of 16 crystals), and five elements' mean surface energies within 21% of measurement; compounds' are untested."}, "notes": ["The surface stress is rough: in our test on one face of a metal, it went from 0.8 to 1.9 N/m with the mesh and the thickness.", "The cut leaves half of one plane on each side, and a face that ends in a whole plane can have very different values.", "The cut breaks 17.1 Y–Au (3.32 Å), 17.1 Y–Si (3.21 Å), 8.5 Au–Au (3.00 Å) and 8.5 Au–Si (2.54 Å) bonds per nm², for the two new faces together.", "The slab is bare and stoichiometric. A learned potential (PET-OMat) chose its cut and starting positions, from which r²SCAN relaxed it. A reconstruction may have been missed, and no other thickness was tried.", "The values leave out spin–orbit coupling."], "caution": "Some of these results are doubtful; see the notes after them.", "values": {"surface_energy_J_per_m2": 1.12, "work_function_eV": 3.41, "tensile_surface_stress_averaged_over_directions_N_per_m": 0.6, "outer_atoms_move_out_from_slab_middle_A": {"Y": -0.41}}, "structure": {"cell": {"a": 4.248, "c": 10.182}, "sites": [["Y", "2a", 0, 0, 0], ["Au", "4d", 0, 0.5, 0.25], ["Si", "4e", 0, 0, 0.3875]], "relaxed_in": "r²SCAN", "starting_structure": "a calculated one from the Materials Project", "slab": {"atoms": 40, "thickness_A": 15.7, "surface_cell": {"a": 4.25, "b": 11.03, "gamma": 90.0}}}, "ground_state": {"method": "r²SCAN", "program": "dft", "energy_above_hull_meV_per_atom": 7, "magnetic_order": "none"}, "notes_on_the_results": {"notes": ["Relaxing moves Au atoms by up to 1.1 Å, so the values are of a face that has rearranged, and may no longer end as it was cut.", "Another cut of this face gives 1.15 J/m², as the mean of its two sides."]}, "run_times": {"this_property": ["The learned potential PET-OMat, first guess at the structure, which DFT may not use (5 atoms): 10 s on 4 vCPUs (AMD EPYC).", "The learned potential PET-OMat, screening and relaxations of candidate slabs, 3 runs (at most 112 atoms): from 26 s (1 face) to 2.5 min (12 faces) on 16 vCPUs (Intel Xeon), summing to 3.5 min.", "r²SCAN relaxation in a fixed cell, 4 runs (cell with vacuum): from 36 s (30 atoms, 36 k-points, 5 steps) to 66 s (20 atoms, 81 k-points, 7 steps) on 16 vCPUs (AMD EPYC), summing to 3.8 min.", "r²SCAN single point, 6 runs: from 15 s (10 atoms, 1,053 k-points) to 56 s (20 atoms, 169 k-points, cell with vacuum) on 16 vCPUs (AMD EPYC), summing to 4.0 min.", "r²SCAN single point, 2 runs (5 atoms): 1.7 min (2,873 k-points) and 2.6 min (2,275 k-points) on 4 vCPUs (AMD EPYC).", "Together these used 3.3 vCPU-hours.", "These runs were for 4 cuts of its faces together."]}}